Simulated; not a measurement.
{"formula": "V3CrRh", "space_group": "C2/m", "property": "orbital make-up of the electronic states", "method": {"name": "r²SCAN, with Löwdin's projections of the states", "program": "our DFT code", "known_error": "In our tests on 61 crystals, our DFT code and VASP agreed within 0.05 eV on a centre and 1 point on a share nine times in ten, but another choice of orbitals often changes a share by 10 to 60% of itself, and typically moves a centre by 0.1 eV, or by 0.3 for an early metal's d and 0.7 for a metal's p."}, "notes": ["Our DFT code projects the states on free atoms' orbitals, made orthogonal by Löwdin's method, and our own script averages over energy, so counts and shares are approximate.", "A shell's centre is the mean energy of the middle 80% of its filled states, over all its element's atoms, and its marks are the means around their 10% and 90% points. Its count includes its share of the bonds, so a formally empty shell has one too.", "Energies are from the Fermi level, and states are counted down to −12 eV, or −17 for V 3d and Cr 3d. A shell may have gaps between its marks, so its centre is a mean and needn't be a level. Weight in a distant band can pull a mark far out, and the centre too.", "Densities of states are of both spins, and are converged to about 5%, except beside narrow peaks and in dips. Those at the Fermi level are averaged over about 0.1 eV, so beside a steep edge they take in its tail.", "The rest of the states lies in shells that aren't named, such as most elements' outer s, or in no orbital, as between the atoms. Most metals' empty p shells aren't projected on, so their neighbours' counts and shares take in part of that weight.", "The remaining notes are on the crystal's structure and ground state.", "r²SCAN puts the magnetic metals Cr, Fe and Co too low in energy beside many of their compounds, so one that has been made can seem unstable, most of all where that element is among its competing phases.", "r²SCAN can give a metal moments that are too large, or that the real one lacks, and can choose the wrong order."], "caution": "The crystal's structure or ground state is in some doubt; see the notes after the results.", "values": {"filled_shells": {"V 3d": {"electrons_per_atom": 3.9, "centre_eV": -1.76, "lower_mark_eV": -4.0, "upper_mark_eV": -0.4}, "Cr 3d": {"electrons_per_atom": 5.2, "centre_eV": -1.92, "lower_mark_eV": -3.6, "upper_mark_eV": -0.6}, "Rh 4d": {"electrons_per_atom": 8.2, "centre_eV": -3.68, "lower_mark_eV": -5.0, "upper_mark_eV": -1.5}}, "states_at_the_fermi_level_per_eV_per_atom": 0.84, "mean_states_per_eV_per_atom_in_ranges_from_the_fermi_level": {"−1.5 to 0 eV": 1.23, "−0.3 to 0 eV": 0.82, "0 to 0.3 eV": 0.86, "0 to 1.5 eV": 0.92}, "shares_at_the_fermi_level_percent": {"V 3d": 61, "Cr 3d": 15, "Rh 4d": 13, "the rest": 11}, "states_at_the_fermi_level_per_eV_per_atom_of_its_element": {"V 3d": 0.85, "Cr 3d": 0.62, "Rh 4d": 0.55}}, "structure": {"cell": {"a": 12.551, "b": 4.13, "c": 5.289, "beta": 106.91}, "sites": [["V", "4i", 0.2042, 0, 0.3017], ["V", "4i", 0.3973, 0, 0.1067], ["V", "4i", 0.3997, 0, 0.6055], ["Cr", "4i", 0.2052, 0, 0.8047], ["Rh", "2a", 0, 0, 0], ["Rh", "2c", 0, 0, 0.5]], "relaxed_in": "r²SCAN", "starting_structure": "a calculated one from the Alexandria database"}, "ground_state": {"method": "r²SCAN", "program": "our DFT code", "energy_above_hull_meV_per_atom": 133, "magnetic_order": "ferrimagnetic", "kind_of_order_is_decided_in_this_method": false}, "notes_on_the_results": {"notes": ["Within 1.5 eV of the Fermi level the density of states, per eV and atom and averaged over about 0.1 eV, is highest (1.57) at −0.90 eV. Within 1.5 eV of the Fermi level it is lowest (0.79) at +1.05 eV.", "The remaining notes are on the crystal's structure and ground state.", "The magnetic order is undecided, since the lowest states are too close to rank with confidence."]}, "run_times": {"this_property": ["Our DFT code, r²SCAN single point with density of states (10 atoms, 567 k-points, 3,757-point k-mesh for the density of states, spin-polarised): 2.3 min on 16 vCPUs (AMD EPYC)."]}}